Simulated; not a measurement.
{"step": "Mo(NH3)I* → Mo(NH2)(HI)*", "face": "β-Mo₂N(001)", "about": "Part of a network of reactions for the thermal atomic layer deposition of Mo2N on itself. The slab was cut from the crystal at rev-vdW-DF2's lattice (a = 4.244, c = 7.987 Å), and is 10.3 Å thick, with its lowest 67% of atoms held and Mo and N outermost. In rev-vdW-DF2 it had the lowest surface energy of 12 endings with the film's own formula, of 8 low-index faces that aren't polar, each in its smallest cell. In rev-vdW-DF2's tests of this slab with Cl, CO and an adatom, a finer k-mesh than the energies' moved an energy of adsorption by up to 0.03 eV (1.3%), a wider cell (where the site was the same) by 0.01 eV (0.4%), and more held layers by 0.01 eV (0.6%), where the percentages are of those energies' mean size. In rev-vdW-DF2 3.5% of the bulk crystal's phonon modes are imaginary, down to 125i cm⁻¹, so it may distort, though this slab didn't. By that functional's static energies this ending would take up more N wherever the film is stable, so a lone fragment here binds to a face that would probably be partly covered. Vibrations are taken on a rigid slab, so by the reduced mass the stretch of a bond to one of its N, other than H's, can be a quarter or more too low. The film is taken to be this form of the crystal, though it may grow in another, or be amorphous.", "method": "Plane-wave PAW DFT in our DFT code. rev-vdW-DF2 made the structures and vibrations, from starts that learned potentials proposed, and r²SCAN+rVV10, optB88-vdW and RPBE are single points on those structures. optB88-vdW is close kin to rev-vdW-DF2, so their agreement shows little, and RPBE has no dispersion, so it binds large fragments too weakly. A star marks what is adsorbed. Each fragment is alone in its cell on a clean face, where a film that grows is crowded and rough. Energies are electronic, with no zero-point energy unless they say so. The slab is Mo72N36, with its lowest 72 atoms held, in a cell of 1.08 nm² by 27.5 Å, with a dipole correction. Its k-mesh is 2×2 shifted for structures and 3×3 shifted for energies, which are extrapolated from a Gaussian smearing of 0.2 eV. Each energy had a search for lower electronic states. rev-vdW-DF2's also tested for a magnet, and the other methods have spin only where it found one. Reactants and products are each at their lowest found, and apart, from runs that aren't among those timed here.", "search": "The learned potential PET-MAD began 36 scans and 80 guesses with the bonds half made, and refined the lowest.", "known_errors": ["Against 9 binding energies of H, O and small molecules on Ru, Rh and Ir, derived from measurements, the mean absolute error was 0.33 eV (29% of the mean size) in rev-vdW-DF2, 0.49 (43%) in r²SCAN+rVV10, 0.33 (29%) in optB88-vdW and 0.29 (25%) in RPBE. In rev-vdW-DF2, all of them were too strong. RPBE's error is mostly that of NH₃ and two alkanes, which it binds too weakly or not at all. In rev-vdW-DF2, 7 differences between them of over 0.2 eV (0.61 on average) were 25% off, and 100% had the right sign. So rev-vdW-DF2 missed our pass mark (0.2 eV and 25%, with differences under 50% off and 85% right in sign). Trends between faces are barely tested. No measured case had a halogen, a precursor or a large ligand, or was on Mo or a compound.", "In all 26 whole reactions that were checked against tabulated enthalpies (of metal halides, carbonyls and RuO₄), all four methods put the way from the gaseous precursor to the film too far uphill, by a mean 1.6 to 1.9 eV a molecule (47% to 57% of the mean size). Their spread doesn't show this error, and how it's shared among the steps is unknown.", "A random 162 steps were searched again on PET-MAD alone, about three times as hard and from another seed. In rev-vdW-DF2 its top was over 0.1 eV lower (about 14% of a typical barrier) in 24, and that much higher in 11. Only 10 of the lower ones were converged saddles that lead to the products, and those were at most 0.5 eV lower.", "As a test of the program alone, VASP made r²SCAN+rVV10 single points on the same structures for 1099 steps of smaller fragments without spin. Its barriers differed from our DFT code's by a mean 0.004 eV (0.6% of their mean size), and by at most 0.03."], "outcome": "Its barrier is unknown, which doesn't show that the step is slow. The search with the potential found no path from these reactants to these products.", "reaction_energy_eV": {"rev-vdW-DF2": 1.4, "r²SCAN+rVV10": 1.59, "optB88-vdW": 1.32, "RPBE": 1.43, "range": "0.27 eV, 19% of their mean size (0.27 eV without RPBE)", "signs": "agree"}, "run_times": ["a search for a fragment's poses with the learned potential PET-MAD (114 atoms): 667 s on 16 vCPUs (AMD EPYC).", "a search for a step's saddles with the learned potential PET-MAD (114 atoms): 1,705 s on 16 vCPUs (AMD EPYC)."]}